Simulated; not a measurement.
{"formula": "AgTe", "space_group": "Pnma", "property": "an insulator's quasiparticle gap, as photoemission measures it", "method": {"name": "G₀W₀, starting from the crystal as relaxed in r²SCAN+rVV10", "program": "dft", "settings": {"start": "r²SCAN"}, "as_run": ["G₀W₀ from r²SCAN, by the DFT code, on the structure that r²SCAN+rVV10 relaxed in the DFT code, with the screening's full dependence on frequency and without spin–orbit coupling or phonons."], "by_quantity": ["band gap, least direct gap: G₀W₀ from r²SCAN"], "in_general": "One step of many-body perturbation theory corrects a starting functional's band edges for screened exchange and correlation. Excitons, phonons and spin–orbit coupling, which usually lower absorption edges, are left out. Started from r²SCAN it averaged 0.1 eV above 24 simple solids' measured gaps, and started from HSE06 0.3, scattering by 0.2. From r²SCAN, shallow filled d levels left gaps too narrow, by 1.4 eV in CuCl and 0.5 in ZnO, probably partly because our basis is incomplete. The DFT code calculates the quasiparticle levels. Our own scripts extrapolate them in plane waves and k-points, interpolate the corrections onto the crystal's denser bands, and for heavy atoms may estimate spin–orbit coupling from its effect in r²SCAN."}, "notes": ["G₀W₀ from r²SCAN, by the DFT code, on the structure that r²SCAN+rVV10 relaxed in the DFT code, with the screening's full dependence on frequency and without spin–orbit coupling or phonons."], "caution": "Some of these results are doubtful; see the notes after them.", "structure": {"cell": {"a": 19.889, "b": 8.942, "c": 4.656}, "sites": [["Ag", "4c", 0.0579, 0.25, 0.2106], ["Ag", "4c", 0.3457, 0.25, 0.2152], ["Ag", "8d", 0.0688, 0.0039, 0.6088], ["Te", "4c", 0.2402, 0.25, 0.8106], ["Te", "4c", 0.4747, 0.25, 0.7989], ["Te", "8d", 0.1586, 0.0227, 0.069]], "relaxed_in": "r²SCAN+rVV10", "starting_structure": "a measured one from the Crystallography Open Database"}, "values": {"band_gap_by_G₀W₀_from_r²SCAN_in_eV": 0.77, "least_direct_gap_by_G₀W₀_from_r²SCAN_in_eV": 0.8, "excess_of_the_least_direct_gap_over_the_band_gap_by_G₀W₀_from_r²SCAN_in_eV": 0.03}, "notes_on_the_results": {"notes": ["Band gap by G₀W₀: 0.77 eV, indirect, from a point near k = (0, 0, 0.11) to Γ. At their nearest, the two edges' k-points lie 0.15 Å⁻¹ apart. The least direct gap is 0.80 eV, at Γ. Here k is in the reciprocal axes of the conventional cell.", "In r²SCAN without rVV10, G₀W₀'s two edge states lie 0.55 eV apart. With bare exact exchange in place of r²SCAN's exchange and correlation they would lie 4.9 eV apart, so screening takes back 4.2 eV. The quasiparticles' weights Z are 0.75 at the top and 0.76 at the bottom.", "Convergence: 8 k-points, with the screening and the empty bands cut off at 100 eV, give an unconverged 0.73 eV. Extrapolating the mesh, from 4 and 8 points, changes that by +0.02 eV. Extrapolating the basis, by runs with harder PAW files and cutoffs of up to 260 eV on a coarser mesh, and by a remainder that is fitted to higher cutoffs in small cells, changes it by +0.02 eV. An edge lies between the mesh's points, where the correction is interpolated. The numerical error is about ±0.06 eV, mostly from the basis."], "on_the_method": {"caveats": ["An edge lies between the mesh's points, where the correction is interpolated. The numerical error is about ±0.06 eV, mostly from the basis."], "uncertainty_of_the_calculation": {"band gap": "0.06 eV"}}}, "run_times": {"this_calculation": ["G₀W₀@r²SCAN quasiparticle energies with their ground state, 3 runs (32 atoms): from 48 s (2 k-points, 2,161 bands, 100 eV screening cutoff) to 3.6 min (2 k-points, 2,303 bands, 105 eV screening cutoff) on 16 vCPUs (Intel Xeon), summing to 5.7 min.", "G₀W₀@r²SCAN quasiparticle energies with their ground state, 3 runs (32 atoms): from 2.1 min (8 k-points, 2,161 bands, 100 eV screening cutoff) to 11 min (2 k-points, 8,164 bands, 260 eV screening cutoff) on 60 vCPUs (AMD EPYC), summing to 16 min.", "r²SCAN+rVV10 single point with band energies, 2 runs (32 atoms, 30 k-points, bands at 2 k-points): 17 to 20 s each on 16 vCPUs (Intel Xeon).", "r²SCAN single point (32 atoms, 12 k-points): 37 s on 4 vCPUs (Intel Xeon).", "r²SCAN single point (32 atoms, 48 k-points): 31 s on 16 vCPUs (Intel Xeon).", "r²SCAN single point with band energies, 3 runs (32 atoms, 30 k-points): from 21 s (bands at 2 k-points) to 41 s (bands at 52 k-points) on 16 vCPUs, summing to 97 s.", "r²SCAN+SOC single point with band energies (32 atoms, 20 k-points, with a search for the band edges over many further k-points): 63 s on 16 vCPUs (AMD EPYC).", "Together these used 18 vCPU-hours."]}}